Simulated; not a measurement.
{"material": "amorphous SiO₂/largely crystalline HfO₂ with an oxide layer of Sn, at 3.6×10¹⁴ cations/cm²", "family": "thinner and thicker dipole layers between amorphous silica and largely crystalline hafnia", "design": {"dopant": "Sn", "codopant": null, "share": 50, "cations": 4}, "added_cations_1e14_per_cm2": {"Sn": 3.63}, "method": "Learned potentials made this structure. NEP89 quenched the two films, and PET-MAD relaxed them, and then, with every mass set to 25 u, melted the middle of the stack at 5000 K, held it at 3200 K for 4.5 ps, cooled it to 1400 K in 9 ps and then to 100 K, and relaxed it. r²SCAN at 500 eV (PAW, Γ point, dipole correction) then relaxed it for up to 12 steps, towards 0.12 eV/Å. Atoms tagged 0 stayed where the potentials put them, and those tagged 2 moved as one body. The undoped stacks' and crystalline oxides' values were calculated beforehand in the DFT code, with the same PAW files. A threshold shift is the vacuum step of a blank, which is the same stack with a layer of HfO₂, less this stack's. The blank's layer has as many cations as this one. What HSE06 adds to the blank is taken from a blank with eight. No cell was tested for whether bonds still join the silica to the hafnia.", "check_against_measurements": "At this dose the method failed its check. With La, Al and Y, mean shifts from the blank were 0.165 V off, where predicting no shift gives 0.166, though the three came out in the measured order. From the stack with no layer, which wasn't the check's zero, they were 0.05 V off. The measured values were interpolated or scaled from other doses, and the other elements and quantities are unchecked at this one. No measured shift was compared for Sn.", "limits": "There is no silicon channel, gate metal or fixed charge, and the layer was put at the interface by hand. The potentials have no explicit long-range electrostatics. PET-MAD's energies favour large dipoles more than r²SCAN's do, so it probably exaggerates differences between layers. The slab's free faces can set its gap. The melt's height is fixed by an assumed volume for each oxide, which the added thickness mostly repeats.", "note": "This is one small glass. Its step scatters from glass to glass by 0.6 to 1.2 V, depending on the layer, so only the mean of many is a prediction. A state's shares are as the DFT code divides it among the atoms, and another division would give other shares.", "zero_of_the_shifts": "The blank only adds HfO₂ to HfO₂, which should shift nothing, yet its vacuum step lies 0.21 ± 0.05 V from that of the stack with no layer, for an unknown cause. So the zero of these shifts is unsure by about that much, and those from the blank were mostly more negative than the measured ones. This layer's mean shift is negative from the blank and positive from the stack with no layer, so the calculation doesn't show which way it moves a threshold.", "threshold_shift_of_all_cells_V": {"mean": -0.082, "standard_error": 0.066, "cells": 118, "mean_from_the_stack_with_no_layer": 0.111}, "left_out_of_the_mean_because": "the gap was under 0.2 eV", "r2SCAN": {"vacuum_step_hafnia_less_silica_eV": -0.745, "slab_gap_eV": 0.035, "highest_filled_state_shares": {"Si": 0.0, "O": 0.94, "Hf": 0.05, "Sn": 0.0}, "lowest_empty_state_shares": {"Si": 0.02, "O": 0.51, "Hf": 0.01, "Sn": 0.46}, "threshold_shift_V": -0.947, "largest_force_left_eV_per_angstrom": 0.52, "dopants": {"Sn": {"effective_coordination_number": 4.8, "oxygen_bond_angstrom": 2.027, "share_of_its_oxygens_on_Si": 0.35, "share_of_its_oxygens_on_Hf": 0.65}}, "Si_O_Si_bridges": 42, "oxygens_on_one_Si": 12, "O_O_bonds": 0}, "structure_from_the_learned_potentials": {"cell_angstrom": [10.5, 10.5, 28.0], "elements": "Si Si O O O Si O Si Si O O Si O O Si O O O O O O Si O O Si Si Si Si O O O Si O O O O Si O Si O O O O O Si O O O Si O O Si O Si O O Si O O O Si O Si O O O O O Si O Si O Hf O Hf O O O O O O O O O Hf Hf Hf Hf O O O O O O O Hf Hf Hf O O O O O Hf Hf O O O O Hf O Hf O O O Hf O Hf Hf O Hf O O Hf O O O O Hf Hf Hf O Hf O O O O O Hf O Hf O O O Sn O Sn O O Sn O O O Sn O O", "tags": "110100111011100001001011010000100110001000000011011111000101111100111011111111111121212121222112112221222221222212122122121212212121112121111222111111111111", "positions_angstrom": [[0.626, 1.642, 15.941], [5.744, 7.527, 9.467], [6.332, 1.3, 5.145], [3.192, 5.046, 12.56], [5.314, 8.679, 8.352], [4.929, 1.329, 5.998], [5.277, 2.186, 11.004], [8.134, 4.217, 10.515], [3.006, 1.085, 13.512], [9.841, 3.925, 6.872], [7.154, 5.233, 11.287], [8.157, 0.05, 12.877], [1.337, 3.544, 11.463], [1.359, 10.039, 5.391], [8.41, 9.022, 7.339], [3.289, 8.158, 5.572], [5.456, 6.79, 6.368], [1.937, 2.523, 15.629], [3.045, 9.826, 7.584], [9.927, 9.384, 6.91], [4.499, 6.634, 9.958], [8.284, 3.799, 7.333], [2.89, 2.163, 9.862], [3.332, 0.621, 11.994], [10.483, 0.13, 6.036], [9.763, 6.277, 11.609], [7.74, 1.018, 5.919], [6.879, 6.454, 7.062], [4.402, 2.863, 6.078], [0.426, 1.409, 6.906], [0.664, 1.137, 10.848], [3.821, 6.833, 6.351], [3.861, 0.31, 5.308], [9.603, 4.841, 10.847], [7.78, 2.917, 17.313], [8.003, 7.577, 6.734], [0.567, 2.962, 7.298], [3.082, 6.84, 7.829], [1.324, 2.466, 10.251], [7.867, 2.301, 6.906], [8.279, 9.181, 8.931], [9.19, 0.723, 5.165], [6.716, 6.516, 8.682], [3.444, 5.372, 5.724], [4.472, 10.071, 8.358], [1.948, 3.514, 6.724], [9.451, 1.009, 12.799], [4.357, 10.465, 9.879], [2.856, 9.693, 5.954], [0.644, 9.437, 12.279], [7.869, 2.736, 11.154], [3.47, 5.808, 9.017], [6.615, 8.111, 10.667], [0.408, 0.517, 12.339], [8.104, 3.951, 8.925], [0.556, 2.949, 8.916], [3.469, 4.04, 6.674], [8.984, 6.451, 12.993], [7.447, 10.14, 6.701], [6.635, 0.657, 16.216], [6.544, 2.359, 12.014], [4.102, 2.415, 17.249], [1.972, 5.028, 11.54], [0.896, 6.244, 11.928], [3.98, 4.497, 8.179], [5.157, 0.792, 7.532], [2.285, 5.386, 9.979], [8.299, 9.744, 11.494], [3.978, 1.299, 10.695], [7.414, 4.981, 6.638], [8.168, 8.586, 10.439], [9.326, 7.462, 10.582], [7.705, 7.147, 18.392], [2.354, 7.988, 19.226], [7.579, 1.453, 18.74], [7.957, 8.417, 16.957], [5.951, 0.293, 18.98], [3.165, 4.987, 15.547], [4.304, 4.915, 17.935], [1.842, 7.795, 14.259], [5.539, 3.31, 15.526], [7.113, 5.495, 17.295], [2.339, 9.61, 22.847], [5.783, 7.561, 19.077], [2.337, 2.926, 21.321], [2.355, 3.86, 17.285], [5.837, 8.175, 21.327], [0.488, 6.742, 18.65], [4.088, 6.772, 20.841], [0.16, 2.764, 17.189], [9.339, 9.606, 22.852], [7.587, 9.294, 21.034], [2.337, 1.55, 22.794], [9.333, 5.67, 18.297], [0.878, 7.958, 17.028], [4.09, 0.261, 22.419], [4.802, 1.262, 15.665], [5.925, 3.895, 17.368], [2.338, 6.801, 22.796], [0.588, 9.294, 21.031], [0.59, 6.773, 20.84], [1.389, 1.19, 13.486], [0.587, 4.044, 21.028], [5.838, 2.927, 21.321], [7.589, 0.26, 22.42], [2.335, 4.359, 22.848], [7.586, 6.774, 20.841], [9.354, 2.534, 19.358], [4.086, 1.523, 20.837], [7.588, 5.51, 22.42], [0.59, 1.522, 20.836], [9.338, 2.926, 21.321], [5.872, 2.846, 19.179], [5.839, 4.355, 22.85], [0.711, 5.233, 16.518], [4.087, 5.51, 22.422], [7.589, 1.522, 20.837], [8.336, 10.174, 16.089], [0.588, 5.51, 22.419], [9.338, 6.797, 22.794], [0.444, 1.342, 18.747], [4.088, 4.044, 21.033], [2.281, 0.119, 19.083], [9.338, 8.176, 21.325], [8.519, 4.574, 14.947], [4.091, 9.296, 21.03], [9.338, 1.546, 22.79], [9.122, 0.33, 18.063], [2.339, 8.177, 21.324], [4.154, 1.1, 18.798], [0.589, 0.261, 22.417], [3.444, 7.578, 16.896], [3.94, 6.691, 18.686], [9.722, 1.109, 15.408], [5.837, 9.604, 22.855], [1.122, 0.388, 16.904], [9.338, 4.357, 22.848], [2.178, 2.699, 19.043], [4.445, 4.396, 14.053], [9.407, 7.994, 19.275], [9.111, 4.343, 16.758], [5.839, 1.544, 22.788], [7.588, 4.044, 21.031], [5.835, 6.796, 22.796], [1.975, 6.628, 15.734], [3.945, 2.357, 13.844], [2.298, 8.248, 12.374], [2.076, 5.481, 18.658], [5.724, 5.893, 14.072], [2.368, 9.32, 17.487], [6.803, 0.973, 12.817], [3.606, 0.027, 14.559], [4.036, 10.385, 17.116], [7.434, 5.27, 13.391], [6.237, 3.556, 13.046], [8.105, 9.643, 14.186]]}, "structure_after_r2SCAN": {"cell_angstrom": [10.5, 10.5, 28.0], "elements": "Si Si O O O Si O Si Si O O Si O O Si O O O O O O Si O O Si Si Si Si O O O Si O O O O Si O Si O O O O O Si O O O Si O O Si O Si O O Si O O O Si O Si O O O O O Si O Si O Hf O Hf O O O O O O O O O Hf Hf Hf Hf O O O O O O O Hf Hf Hf O O O O O Hf Hf O O O O Hf O Hf O O O Hf O Hf Hf O Hf O O Hf O O O O Hf Hf Hf O Hf O O O O O Hf O Hf O O O Sn O Sn O O Sn O O O Sn O O", "tags": "110100111011100001001011010000100110001000000011011111000101111100111011111111111121212121222112112221222221222212122122121212212121112121111222111111111111", "positions_angstrom": [[0.279, 1.779, 16.265], [5.72, 7.52, 9.448], [6.332, 1.3, 5.145], [2.876, 5.522, 12.718], [5.314, 8.679, 8.352], [4.929, 1.329, 5.998], [5.241, 2.25, 11.041], [8.072, 4.155, 10.521], [2.963, 1.172, 13.548], [9.841, 3.925, 6.872], [7.13, 5.21, 11.302], [8.087, -0.007, 12.982], [1.392, 3.575, 11.481], [1.359, 10.039, 5.391], [8.41, 9.022, 7.339], [3.289, 8.158, 5.572], [5.456, 6.79, 6.368], [1.684, 2.492, 15.916], [3.045, 9.826, 7.584], [9.927, 9.384, 6.91], [4.487, 6.617, 9.966], [8.284, 3.799, 7.333], [2.869, 2.138, 9.892], [3.4, 0.68, 12.075], [10.483, 0.13, 6.036], [9.486, 6.216, 11.581], [7.74, 1.018, 5.919], [6.879, 6.454, 7.062], [4.402, 2.863, 6.078], [0.426, 1.409, 6.906], [0.623, 1.154, 10.878], [3.821, 6.833, 6.351], [3.861, 0.31, 5.308], [9.562, 4.753, 10.889], [7.41, 3.247, 17.626], [8.003, 7.577, 6.734], [0.567, 2.962, 7.298], [3.082, 6.84, 7.829], [1.316, 2.467, 10.257], [7.867, 2.301, 6.906], [8.279, 9.181, 8.931], [9.19, 0.723, 5.165], [6.716, 6.516, 8.682], [3.444, 5.372, 5.724], [4.472, 10.071, 8.358], [1.948, 3.514, 6.724], [9.437, 0.882, 12.862], [4.357, 10.48, 9.887], [2.856, 9.693, 5.954], [0.668, 9.374, 12.211], [7.816, 2.702, 11.19], [3.462, 5.809, 9.008], [6.537, 8.155, 10.659], [0.392, 0.509, 12.35], [8.104, 3.951, 8.925], [0.556, 2.949, 8.916], [3.469, 4.04, 6.674], [8.828, 6.394, 13.02], [7.447, 10.14, 6.701], [6.231, 0.914, 16.208], [6.498, 2.351, 12.082], [3.746, 2.736, 17.572], [1.861, 5.109, 11.519], [0.688, 6.33, 11.861], [3.98, 4.497, 8.179], [5.157, 0.792, 7.532], [2.244, 5.458, 9.989], [8.312, 9.573, 11.661], [3.989, 1.304, 10.724], [7.414, 4.981, 6.638], [8.091, 8.595, 10.441], [9.169, 7.381, 10.523], [7.274, 7.487, 18.584], [1.928, 8.202, 19.572], [7.234, 1.826, 19.097], [7.509, 8.759, 17.179], [5.548, 0.66, 19.187], [2.909, 5.254, 15.797], [3.918, 5.17, 18.4], [1.364, 7.821, 14.722], [5.152, 3.604, 15.789], [6.648, 5.833, 17.59], [1.921, 9.872, 23.211], [5.374, 7.876, 19.368], [1.919, 3.188, 21.686], [1.956, 3.957, 17.496], [5.418, 8.437, 21.691], [0.029, 7.145, 19.081], [3.669, 7.034, 21.205], [-0.13, 2.953, 17.483], [8.92, 9.868, 23.216], [7.169, 9.556, 21.399], [1.918, 1.812, 23.158], [9.055, 6.078, 18.29], [0.473, 8.208, 17.354], [3.671, 0.523, 22.783], [4.387, 1.522, 15.94], [5.545, 4.202, 17.688], [1.919, 7.062, 23.161], [0.169, 9.556, 21.396], [0.172, 7.035, 21.204], [1.352, 1.152, 13.477], [0.169, 4.306, 21.393], [5.419, 3.189, 21.686], [7.17, 0.522, 22.784], [1.917, 4.621, 23.212], [7.168, 7.036, 21.205], [8.998, 2.816, 19.696], [3.668, 1.785, 21.202], [7.17, 5.772, 22.784], [0.172, 1.784, 21.2], [8.92, 3.188, 21.685], [5.492, 3.143, 19.522], [5.421, 4.617, 23.215], [0.313, 5.109, 16.326], [3.669, 5.772, 22.786], [7.171, 1.784, 21.201], [7.95, 10.494, 16.273], [0.17, 5.772, 22.783], [8.92, 7.059, 23.158], [0.049, 1.582, 19.107], [3.67, 4.306, 21.398], [1.895, 0.367, 19.431], [8.92, 8.438, 21.69], [8.12, 4.771, 15.137], [3.672, 9.558, 21.394], [8.919, 1.808, 23.154], [8.665, 0.664, 18.293], [1.92, 8.438, 21.688], [3.722, 1.425, 19.131], [0.17, 0.523, 22.782], [3.072, 7.871, 17.224], [3.61, 6.982, 19.02], [9.391, 1.398, 15.585], [5.419, 9.866, 23.22], [0.624, 0.511, 17.271], [8.92, 4.619, 23.213], [1.773, 2.96, 19.343], [4.148, 4.587, 14.345], [8.935, 8.293, 19.598], [8.833, 4.59, 16.904], [5.42, 1.806, 23.153], [7.17, 4.306, 21.396], [5.417, 7.057, 23.161], [1.555, 6.707, 16.335], [3.626, 2.597, 13.954], [1.671, 7.838, 12.863], [1.52, 5.833, 18.41], [5.486, 5.964, 14.0], [1.98, 9.571, 17.85], [6.76, 0.911, 12.766], [3.53, 0.194, 14.673], [3.559, 10.733, 17.391], [7.214, 5.252, 13.445], [6.184, 3.487, 13.186], [7.992, 9.765, 14.393]]}, "run_times": ["melt and quench of 2 cells with the learned potential PET-MAD, 64 runs (156 atoms): 2,024 to 5,084 s each on 4 vCPUs (AMD EPYC, Intel Xeon).", "r²SCAN relaxation, 128 runs (156 atoms): 91 to 918 s each on 16 vCPUs (AMD EPYC, Intel Xeon).", "HSE06 single point, 4 runs (156 atoms): 401 to 711 s each on 16 vCPUs (AMD EPYC, Intel Xeon)."]}